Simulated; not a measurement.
{"property": "XPS core-level shifts at a defect", "host": "silicon", "formula": "Si", "space_group": "Fd-3m", "defect": "S on a site of Si next to Se on a site of Si", "symbol": "S_Si–Se_Si(0)", "charge": 0, "series": ["Core-level shifts of S in silicon", "Core-level shifts of Se in silicon", "Core-level shifts of the host's atoms around a guest on a site of Si next to Se on a site of Si in silicon"], "method": "Every value is calculated by DFT, and not measured, in the plane-wave PAW program VASP 6.6.1. The cell has 216 sites, on a lattice from r²SCAN in our DFT code, with one mean-value k-point, a cutoff of 320 eV and the PAW files S_GW, Se_GW and Si_GW. The start is the lowest state of this charge in an earlier search of many sites, shapes and spins, in r²SCAN and HSE06. Its relaxation is in the meta-GGA r²SCAN, as a closed shell. That state's bonds, charges and core levels are used to choose at most three atoms, within 5.5 Å of the defect. On that structure, r²SCAN, the screened hybrid HSE06 and the GGA PBEsol give each one's binding energy as the difference of two total energies (ΔSCF), without and with a whole core hole. Its electron leaves the cell, the valence electrons relax, and the atoms and the other core electrons are held. The hole has no spin, and there is no spin–orbit coupling. Such an energy holds a constant of the PAW file, so only its shift is given, from a reference in the same supercell. Our own code aligns each cell with the perfect one by its far atoms' core levels, and takes out the potential of a charged defect's images, as Kumagai and Oba's point charges (Phys. Rev. B 89, 195205) in the crystal's calculated static permittivity. The warm-ups start from neutral atoms' density, which in a charged cell draws a harmless warning from VASP's mixer (BRMIX).", "definitions": "A positive shift is to a higher binding energy. It's that between two peaks of one sample, with one Fermi level, in the limit of few defects. A defect that moves the Fermi level also moves all the peaks together, which isn't counted. A charged defect's own potential is counted, with no screening by free carriers or by a nearby defect of the other sign. The initial-state part is from the Kohn–Sham core level in the ground state, and the screening part is the rest, which is negative where the electrons screen the hole better than at the reference. The final state is the one that an SCF with a closed shell reached, and there are no satellites, widths or intensities. Few atoms lie beside a dilute defect, so a shift doesn't show that its peak could be seen. A small v is a vacancy.", "lab_check": "This method missed its lab check, whose mark was a mean miss of 25%. On 36 shifts of a host's atom with one or two known bonds changed, r²SCAN's mean miss was 0.63 eV, or 56% of the measured shifts' mean size (59% in HSE06 and 52% in PBEsol). Of the 34 that were measured at 0.3 eV or more, it gave 33 the right sign and 1 almost no shift, but it gave the smaller shift of Si–H in silicon the wrong sign. All are lines of O, C, Si, Ge or As, so no metal's line was checked, and none was measured at a lone defect in a bulk crystal. They are of the same bond at a surface, at an interface or in a film, where its strain, screening and charge differ. Our shift was too large in 13 of the 14 where our defect was charged (mostly O–H), and too small in 15 of the 22 where it was neutral. On 6 shifts between two forms of a guest, mostly in heavily doped or implanted samples, r²SCAN's mean miss was 2.55 eV (89%), with every sign right. Most of that miss is from two shifts in SiO₂ between forms of opposite charge, which it made about 2.5 times too large.", "known_error": "In our tests in r²SCAN, a cell about twice as large moved 35 shifts at 16 charged defects by a mean 0.02 eV (1.5% of their mean size) and at most 0.08, and 12 shifts at 6 neutral ones by a mean 0.04 eV (6%) and at most 0.15, at a deep defect in silicon. A cutoff of 600 eV with harder PAW files for the light elements moved 20 shifts by a mean 0.01 eV (0.7%). Like atoms' core levels in the perfect cells differ by up to 0.04 eV, and mostly by under 0.01, so a shift of under 0.1 eV means little. Searching 61 defects again, with three times the random moves, found a lower state at 7 of their 183 stable charges (4%).", "notes": ["With one k-point, atoms that should be alike beside a deep defect in silicon can differ in their places and shifts, and the most shifted of them is the one given. ", "In our tests on a few gas molecules, the frozen core of this PAW file for S made S 2p shifts about 6% larger than all-electron ΔSCF's in PySCF.", "In our tests on a few gas molecules, the frozen core of this PAW file for Si made Si 2p shifts about 10% larger than all-electron ΔSCF's in PySCF with bonds to F or Cl, and about 20% with bonds to O."], "lines": [{"line": "S 2p", "atom": "S1", "which": "the defect's own S", "neighbours_in_r²SCAN": "3 Si at 2.30 Å", "against": "the line of S_Si(0) in the same crystal", "note": "With the hole in the reference the far atoms feel only part of the charge that they do of a hole in the perfect crystal (66% in r²SCAN, 72% in HSE06 and 73% in PBEsol). So some charge may have fallen towards that hole, or another final state may lie close by, and this shift is less sure.", "shift_eV": {"r²SCAN": -0.54, "HSE06": -0.55, "PBEsol": -0.49}, "agreement_between_methods": "The three methods agree on the sign. They span 0.06 eV, or 11% of their mean size.", "parts_in_r²SCAN_eV": {"initial_state": -0.74, "screening": 0.2}, "alignment_and_images_included_in_r²SCAN_eV": 0.01, "reference_sites_in_r²SCAN": [{"neighbours": "4 Si at 2.39 to 2.49 Å"}]}, {"line": "Se 3d", "atom": "Se2", "which": "the defect's own Se", "neighbours_in_r²SCAN": "3 Si at 2.41 to 2.42 Å", "against": "the line of Se_Si(0) in the same crystal", "note": "With the hole in the reference the far atoms feel only part of the charge that they do of a hole in the perfect crystal (64% in r²SCAN, 72% in HSE06 and 62% in PBEsol). So some charge may have fallen towards that hole, or another final state may lie close by, and this shift is less sure.", "shift_eV": {"r²SCAN": -0.5, "HSE06": -0.51, "PBEsol": -0.46}, "agreement_between_methods": "The three methods agree on the sign. They span 0.05 eV, or 10% of their mean size.", "parts_in_r²SCAN_eV": {"initial_state": -0.61, "screening": 0.11}, "alignment_and_images_included_in_r²SCAN_eV": 0.0, "reference_sites_in_r²SCAN": [{"neighbours": "4 Si at 2.51 to 2.56 Å"}]}, {"line": "Si 2p", "atom": "Si3", "which": "the Si whose bonds the defect changes most, or one of several such, which is on or near a site of its own, 2.3 Å from the nearest part of the defect", "neighbours_in_r²SCAN": "1 S at 2.30 Å and 3 Si at 2.33 to 2.35 Å", "against": "the line of Si in the perfect crystal", "note": "With the hole the far atoms feel only part of the charge that they do of a hole in the perfect crystal (54% in r²SCAN, 49% in HSE06 and 60% in PBEsol). So some charge may have fallen towards that hole, or another final state may lie close by, and this shift is less sure.", "shift_eV": {"r²SCAN": 0.33, "HSE06": 0.31, "PBEsol": 0.35}, "agreement_between_methods": "The three methods agree on the sign. They span 0.04 eV, or 12% of their mean size.", "parts_in_r²SCAN_eV": {"initial_state": 0.69, "screening": -0.36}, "alignment_and_images_included_in_r²SCAN_eV": 0.02, "reference_sites_in_r²SCAN": [{"neighbours": "4 Si at 2.36 Å"}]}], "structure_in_r²SCAN": {"shape": "One S lies 0.52 Å from a 4-fold site of Si, with 3 Si at 2.30 Å. One Se lies on a 4-fold site of Si, with 3 Si at 2.41 to 2.42 Å. Those two atoms are 3.17 Å apart.", "largest_force_eV_per_Å": 0.03, "triplet_above_the_closed_shell_at_this_structure_and_k_point_eV": 0.28, "nearest_and_most_shifted_atoms": {"columns": "atom, x, y and z (Å from the defect's middle), and initial-state shift (eV; S 2p, Se 3d and Si 2p) from its own site in the perfect crystal, or for one of the defect's own atoms from its reference", "rows": ["S1 -0.915 -0.915 0.916 -0.74", "Se2 0.916 0.915 -0.915 -0.61", "Si3 -2.058 0.722 2.057 +0.69", "Si4 -2.059 -2.056 -0.723 +0.69", "Si5 0.725 -2.058 2.059 +0.69", "Si6 2.221 -0.639 -2.220 +0.60", "Si7 2.222 2.220 0.641 +0.60", "Si8 -0.642 2.221 -2.222 +0.60", "Si9 -0.642 -3.392 3.392 +0.01", "Si10 -3.392 -3.392 0.642 +0.01", "Si11 -3.392 -0.642 3.392 +0.01", "Si12 0.777 3.526 -3.526 +0.02", "Si13 3.526 3.526 -0.777 +0.02", "Si14 3.526 0.778 -3.526 +0.02", "Si15 -0.604 2.075 3.313 +0.16", "Si16 0.740 -1.961 -3.461 +0.13", "Si17 -0.605 -3.313 -2.075 +0.16"]}, "references": {"S_Si(0)": "One S lies on a 4-fold site of Si, with 4 Si at 2.39 to 2.49 Å.", "Se_Si(0)": "One Se lies on a 4-fold site of Si, with 4 Si at 2.51 to 2.56 Å."}, "primitive_cell_Å": ["0.0000 2.7221 -2.7221", "-2.7221 -2.7221 0.0000", "0.0000 2.7221 2.7221"], "supercell_matrix": [[-3, -6, -3], [-3, 0, 3], [-3, 0, -3]], "nearest_image_Å": 16.3}, "run_times": ["r²SCAN relaxation in VASP, with core levels and a triplet's single point, 3 runs (216 atoms): 613 to 715 s each on 16 vCPUs (AMD EPYC).", "r²SCAN relaxation of the perfect cell in VASP, with core levels and Bader charges (216 atoms): 466 s on 16 vCPUs (AMD EPYC).", "r²SCAN single point in VASP, and its Bader charges in critic2 (216 atoms): 447 s on 16 vCPUs (Intel Xeon).", "r²SCAN single points without a core hole and with each, in VASP, from a semilocal warm-up, 4 runs (216 atoms): 488 to 1,769 s each on 16 vCPUs (AMD EPYC, Intel Xeon).", "HSE06 single point without a core hole, in VASP, from a semilocal warm-up, 4 runs (216 atoms): 957 to 1,251 s each on 16 vCPUs (AMD EPYC, Intel Xeon).", "HSE06 single point with a core hole, in VASP, from a semilocal warm-up, 6 runs (216 atoms): 796 to 1,516 s each on 16 vCPUs (AMD EPYC).", "PBEsol single points without a core hole and with each, in VASP, from a semilocal warm-up, 4 runs (216 atoms): 215 to 544 s each on 16 vCPUs (AMD EPYC, Intel Xeon).", "PBEsol single point without a core hole, in VASP, from a semilocal warm-up (216 atoms): 156 s on 16 vCPUs (AMD EPYC)."]}